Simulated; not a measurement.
{"formula": "HfTiN2", "space_group": "I4_1/amd", "property": "pair of antisites", "of": {"defect": "Hf and Ti on each other's sites", "charge": 0}, "method": {"name": "r²SCAN supercell, relaxed in a fixed cell", "program": "dft", "known_error": "It wasn't checked against measurement; in our tests larger cells changed it by up to 0.52 eV, and may change it by more where the two atoms aren't neighbours or leave their sites."}, "notes": ["Two nearby atoms of unlike elements, from among Hf and Ti, were exchanged in a supercell of 80 atoms that repeats every 9.8 Å, and all atoms were relaxed in the fixed cell.", "The values leave out spin–orbit coupling."], "values": {"energy_to_exchange_two_nearby_atoms_eV": -0.03}, "structure": {"origin_choice": 2, "cell": {"a": 4.407, "c": 8.779}, "sites": [["Hf", "4a", 0, 0.75, 0.125], ["Ti", "4b", 0, 0.25, 0.375], ["N", "8e", 0, 0.25, 0.1267]], "relaxed_in": "r²SCAN", "starting_structure": "a calculated one from the Alexandria database"}, "ground_state": {"method": "r²SCAN", "program": "dft", "energy_above_hull_meV_per_atom": 39, "magnetic_order": "none"}, "notes_on_the_results": {"notes": ["The pair is Hf–Ti (3.11 Å), whose exchange takes −0.03 eV. Since that is below zero, the crystal is lower with some atoms exchanged than in this order.", "The mean distance to the atoms that were nearest to each site goes from 2.21 to 2.18 Å with Ti on Hf's site (6 N) and from 2.20 to 2.22 Å with Hf on Ti's site (6 N).", "A learned potential (PET-OMat) gave DFT its first guess, and found no other low minimum by pushing the atoms around this pair, leaving aside any in which it goes back."]}, "run_times": {"this_property": ["The learned potential PET-OMat, relaxations of a supercell with an antisite pair (80 atoms, 1 defect position): 19 s on 16 vCPUs (Intel Xeon).", "r²SCAN relaxation in a fixed cell, 2 runs (80 atoms, 3×3×3 k-mesh, 4 steps): 99 s to 1.9 min each on 16 vCPUs (AMD EPYC).", "r²SCAN single point, 4 runs: from 32 s (8 atoms, 1,800 k-points) to 6.8 min (80 atoms, 180 k-points) on 16 vCPUs (AMD EPYC), summing to 13 min.", "r²SCAN single point (8 atoms, 270 k-points): 14 s on 4 vCPUs (AMD EPYC).", "Together these used 4.5 vCPU-hours.", "Its runs, timed or not, include those on the perfect crystal."]}}